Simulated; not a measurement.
{"formula": "Ti5Ru4Ga", "space_group": "P4/mmm", "property": "orbital make-up of the electronic states", "method": {"name": "r²SCAN, with Löwdin's projections of the states", "program": "our DFT code", "known_error": "In our tests on 61 crystals, our DFT code and VASP agreed within 0.05 eV on a centre and 1 point on a share nine times in ten, but another choice of orbitals often changes a share by 10 to 60% of itself, and typically moves a centre by 0.1 eV, or by 0.3 for an early metal's d and 0.7 for a metal's p."}, "notes": ["Our DFT code projects the states on free atoms' orbitals, made orthogonal by Löwdin's method, and our own script averages over energy, so counts and shares are approximate.", "A shell's centre is the mean energy of the middle 80% of its filled states, over all its element's atoms, and its marks are the means around their 10% and 90% points. Its count includes its share of the bonds, so a formally empty shell has one too.", "Energies are from the Fermi level, and states are counted down to −12 eV, or −17 for Ti 3d, Ga 4s and Ga 4p. A shell may have gaps between its marks, so its centre is a mean and needn't be a level. Weight in a distant band can pull a mark far out, and the centre too.", "Densities of states are of both spins, and are converged to about 5%, except beside narrow peaks and in dips. Those at the Fermi level are averaged over about 0.1 eV, so beside a steep edge they take in its tail.", "The rest of the states lies in shells that aren't named, such as most elements' outer s, or in no orbital, as between the atoms. Most metals' empty p shells aren't projected on, so their neighbours' counts and shares take in part of that weight."], "values": {"filled_shells": {"Ti 3d": {"electrons_per_atom": 2.8, "centre_eV": -2.78, "lower_mark_eV": -4.8, "upper_mark_eV": -0.8}, "Ru 4d": {"electrons_per_atom": 7.4, "centre_eV": -3.3, "lower_mark_eV": -4.8, "upper_mark_eV": -1.8}, "Ga 4s": {"electrons_per_atom": 1.2, "centre_eV": -7.53, "lower_mark_eV": -9.7, "upper_mark_eV": -3.9}, "Ga 4p": {"electrons_per_atom": 2.5, "centre_eV": -3.52, "lower_mark_eV": -7.1, "upper_mark_eV": -1.4}}, "states_at_the_fermi_level_per_eV_per_atom": 0.4, "mean_states_per_eV_per_atom_in_ranges_from_the_fermi_level": {"−1.5 to 0 eV": 0.36, "−0.3 to 0 eV": 0.28, "0 to 0.3 eV": 0.6, "0 to 1.5 eV": 1.52}, "shares_at_the_fermi_level_percent": {"Ti 3d": 76, "Ru 4d": 15, "Ga 4p": 1, "the rest": 8}, "states_at_the_fermi_level_per_eV_per_atom_of_its_element": {"Ti 3d": 0.6, "Ru 4d": 0.14, "Ga 4s": 0.006, "Ga 4p": 0.05}}, "structure": {"cell": {"a": 3.086, "c": 15.35}, "sites": [["Ti", "1a", 0, 0, 0], ["Ti", "2g", 0, 0, 0.1977], ["Ti", "2g", 0, 0, 0.3936], ["Ru", "2h", 0.5, 0.5, 0.0994], ["Ru", "2h", 0.5, 0.5, 0.2986], ["Ga", "1d", 0.5, 0.5, 0.5]], "relaxed_in": "r²SCAN", "starting_structure": "a calculated one from the Alexandria database"}, "ground_state": {"method": "r²SCAN", "program": "our DFT code", "energy_above_hull_meV_per_atom": 34, "magnetic_order": "none"}, "notes_on_the_results": {"notes": ["Within 1.5 eV of the Fermi level the density of states, per eV and atom and averaged over about 0.1 eV, is highest (2.23) at +0.90 eV. Within 1.5 eV of the Fermi level it is lowest (0.19) at −0.40 eV."]}, "run_times": {"this_property": ["Our DFT code, r²SCAN single point with density of states (10 atoms, 432 k-points, 2,205-point k-mesh for the density of states): 18 s on 16 vCPUs (AMD EPYC)."]}}